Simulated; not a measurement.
{"formula": "KHo2CuSe4", "space_group": "Cmcm", "property": "large polarons", "method": {"name": "r²SCAN+rVV10, by Fröhlich's model and Feynman's solution of it, from the band masses, the Born charges and the vibrations at Γ, with the response to a field in r²SCAN", "program": "our DFT code", "known_error": "In our tests on six simple semiconductors and halides, the electrons' coupling lay within 20% of the value that follows from measurements in five (listed by Devreese, arXiv:cond-mat/0004497) and was half of it in CuCl (whose measured phonon we took from memory), and holes, edges of d or f bands and compounds of Pb, Bi or Po weren't tested; none of those tests used our PAW files with 4f in the core."}, "notes": ["Spin–orbit coupling is left out. Where an edge is made of the levels of Se, other than s levels, it can change that carrier's mass severalfold, and the other values change with the mass.", "With 4f held in the core, the band edges are those of the other electrons, and the real crystal may have a 4f level between them.", "Masses are in electron masses, at the polar phonons' energy from each band edge, and α is the Fröhlich coupling. The model leaves out short-range forces, which can trap a carrier whatever its α.", "Here k is in the reciprocal vectors of the cell that is given.", "The remaining notes are on the crystal's structure and ground state.", "Ho is calculated as trivalent, with its 4f electrons held in the core, so their moment and levels are left out. Its PAW file is pslibrary's, regenerated with an added f projector that was set by agreement with VASP.", "r²SCAN+rVV10 puts Cu's and Ag's filled d levels too high, so such a compound's gap is typically 0.6 to 1.1 eV too narrow, and can close."], "caution": "Some of these results are doubtful; see the notes after them.", "values": {"electron_frohlich_coupling": 1.99, "electron_polaron_binding_meV": 43, "electron_polaron_mass_m_e": 1.0, "hole_frohlich_coupling": 1.83, "hole_polaron_binding_meV": 40, "hole_polaron_mass_m_e": 0.87, "mean_longitudinal_polar_phonon_meV": 21}, "structure": {"cell": {"a": 4.06, "b": 13.796, "c": 14.148}, "sites": [["K", "4c", 0, 0.1125, 0.25], ["Ho", "8f", 0, 0.3655, 0.0647], ["Cu", "4c", 0, 0.8399, 0.25], ["Se", "4a", 0, 0, 0], ["Se", "4c", 0, 0.4369, 0.25], ["Se", "8f", 0, 0.2664, 0.6122]], "relaxed_in": "r²SCAN+rVV10", "starting_structure": "a measured one from the Crystallography Open Database"}, "ground_state": {"method": "r²SCAN+rVV10", "program": "our DFT code", "energy_above_hull_meV_per_atom": 0, "magnetic_order_without_4f_moments": "none"}, "notes_on_the_results": {"notes": ["ε∞ is 6.57 and ε₀ is 14.7, and 1/ε∞ − 1/ε₀, as a mean over directions, is 0.0835. The longitudinal polar modes that screen most lie between 14 and 27 meV.", "Electrons, at the zone-boundary point k = (0, 1, 0): the conductivity mass is 0.62, and α uses ⟨√m⟩² = 0.81. Summed over the polar modes, α is 1.99, and with a mean phonon of 21 meV the length √(ħ/2mω) is 15.0 Å. The polaron is bound by 42.9 meV, and its mass is 1.0. With the band's anisotropy, the coupling is taken to add to the polaron's mass as α = 2.58 would in a round band. By direction and band, the masses run from about 0.27 to 2.6 or more, so one mass stands for them only roughly.", "Holes, at Γ: the conductivity mass is 0.56, and α uses ⟨√m⟩² = 0.69. Summed over the polar modes, α is 1.83, and with a mean phonon of 21 meV the length √(ħ/2mω) is 16.1 Å. The polaron is bound by 39.7 meV, and its mass is 0.87. With the band's anisotropy, the coupling is taken to add to the polaron's mass as α = 2.30 would in a round band. By direction and band, the masses run from about 0.25 to 1.8 or more, so one mass stands for them only roughly.", "With so narrow a calculated gap, ε∞ and a light band's mass can be far off, and the polarons' values with them."]}, "run_times": {"this_property": ["Our DFT code, r²SCAN+rVV10 finite-difference Γ-point phonons with their ground state (16 atoms, 80 k-points): 17 min on 16 vCPUs (AMD EPYC).", "Our DFT code, r²SCAN DFPT permittivity and Born charges with their ground state (16 atoms, 80 k-points, 384-point k-mesh for the field's response in a reduced basis): 11 min on 16 vCPUs (AMD EPYC).", "Our DFT code, r²SCAN+rVV10 single point with band energies, 2 runs (16 atoms, 24 k-points, bands at 56 k-points): 13 to 15 s each on 16 vCPUs (AMD EPYC).", "Together these used 7.5 vCPU-hours."]}}